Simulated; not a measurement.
{"formula": "AgTe", "space_group": "Pnma", "property": "Bader charges", "method": {"name": "r²SCAN+rVV10, with Bader's analysis of the density", "program": "our DFT code", "known_error": "In our tests on over 100 crystals, our DFT code's and VASP's mean charges of an element differed by 0.01 e in the median, and by about 0.3 e at most, in perchlorates, where our DFT code's match a calculation with all the electrons."}, "notes": ["Sites are numbered by element in the order of the structure's list, and are given only where an element's atoms differ by 0.05 e or more.", "A Bader charge is not an oxidation state: in a salt it's usually smaller, and in an alloy it also counts how the atoms share the space.", "Our own script averages the atoms' charges, and gives any maximum of the density on a bond between two like atoms of a non-metal or metalloid to those atoms.", "The values leave out spin–orbit coupling.", "The remaining notes are on the crystal's structure and ground state.", "r²SCAN+rVV10 puts Cu's and Ag's filled d levels too high, so such a compound's gap is typically 0.6 to 1.1 eV too narrow, and can close."], "caution": "The crystal's structure or ground state is in some doubt; see the notes after the results.", "structure": {"cell": {"a": 19.889, "b": 8.941, "c": 4.656}, "sites": [["Ag", "4c", 0.0578, 0.25, 0.2099], ["Ag", "4c", 0.3457, 0.25, 0.2155], ["Ag", "8d", 0.0688, 0.4959, 0.6086], ["Te", "4c", 0.2402, 0.25, 0.8109], ["Te", "4c", 0.4746, 0.25, 0.7993], ["Te", "8d", 0.1586, 0.0226, 0.0692]], "relaxed_in": "r²SCAN+rVV10", "starting_structure": "a calculated one from the Materials Project"}, "values": {"mean_charges_e": {"Ag": 0.16, "Te": -0.16}, "charges_of_unlike_sites_e": {"Te1": 0.08, "Te2": -0.33, "Te3": -0.21}, "mean_basin_volumes_Å3": {"Ag": 20.5, "Te": 31.3}}, "ground_state": {"method": "r²SCAN+rVV10", "program": "our DFT code", "energy_above_hull_meV_per_atom": 8, "magnetic_order": "none"}, "notes_on_the_results": {"notes": ["The remaining notes are on the crystal's structure and ground state.", "Learned potentials relaxed some other structures of this formula and put them higher, and DFT didn't calculate them, so one may still be lower."]}, "run_times": {"this_property": ["Our DFT code, r²SCAN+rVV10 single point with Bader charges (32 atoms, 48 k-points): 59 s on 16 vCPUs (AMD EPYC)."]}}